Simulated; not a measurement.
{"fragment": "CH2CC", "formula": "C3H2", "face": "NbSi₂(10-12)", "about": "Part of a network of reactions for the thermal atomic layer deposition of NbSi2 on itself. The slab was cut from the crystal at rev-vdW-DF2's lattice (a = 4.810, c = 6.607 Å), and is 7.6 Å thick, with its lowest 52% of atoms held and Si outermost. In rev-vdW-DF2 it had the lowest surface energy, by only 1 to 3%, of 24 endings of 6 low-index faces that aren't polar, each in its smallest cell, at chemical potentials midway between those of the film's equilibria with its two neighbouring solids. In rev-vdW-DF2's tests of this slab with Cl, CO and an adatom, a finer k-mesh than the energies' moved an energy of adsorption by up to 0.006 eV (0.5%), a wider cell (where the site was the same) by 0.01 eV (1.0%), and more held layers by 0.03 eV (2.5%), where the percentages are of those energies' mean size.", "method": "Plane-wave PAW DFT. rev-vdW-DF2 made the structures and vibrations, from starts that learned potentials proposed, and r²SCAN+rVV10, optB88-vdW and RPBE are single points on those structures. optB88-vdW is close kin to rev-vdW-DF2, so their agreement shows little, and RPBE has no dispersion, so it binds large fragments too weakly. A star marks what is adsorbed. Each fragment is alone in its cell on a clean face, where a film that grows is crowded and rough. Energies are electronic, with no zero-point energy unless they say so. The slab is Nb27Si60, with its lowest 45 atoms held, in a cell of 1.53 nm² by 22.5 Å, with a dipole correction. Its k-mesh is 2×2 shifted for structures and 3×3 shifted for energies, which are extrapolated from a Gaussian smearing of 0.2 eV. Each energy had a search for lower electronic states. rev-vdW-DF2's also tested for a magnet, and the other methods have spin only where it found one. Free molecules and solids were relaxed in rev-vdW-DF2 too, in cells and meshes of their own, and each method has one cutoff for them and the slab. Atoms count as bonded within 1.22 times the sum of their covalent radii plus 0.1 Å, and hollows of different stacking aren't told apart. Wavenumbers are with the slab held still, so by the reduced mass the stretch of a bond to one of its atoms is too low, by up to about half where that atom is much the lighter.", "search": "The learned potential PET-MAD relaxed 112 starts, which were made by docking it at random sites. It then tried 64 changes to the lowest. Another learned potential relaxed 144 more starts. DFT relaxed 5 of the proposed structures.", "known_errors": ["Against 9 binding energies of H, O and small molecules on Ru, Rh and Ir, derived from measurements, the mean absolute error was 0.33 eV (29% of the mean size) in rev-vdW-DF2, 0.49 (43%) in r²SCAN+rVV10, 0.33 (29%) in optB88-vdW and 0.29 (25%) in RPBE. In rev-vdW-DF2, all of them were too strong. RPBE's error is mostly that of NH₃ and two alkanes, which it binds too weakly or not at all. In rev-vdW-DF2, 7 differences between them of over 0.2 eV (0.61 on average) were 25% off, and 100% had the right sign. So rev-vdW-DF2 missed our pass mark (0.2 eV and 25%, with differences under 50% off and 85% right in sign). Trends between faces are barely tested. No measured case had a halogen, a precursor or a large ligand, or was on Mo or a compound.", "A random 75 early fragments were searched again, about three times as hard and from another seed. In rev-vdW-DF2 that found a state over 0.1 eV lower (3% of a mean formation energy) in 6 of them, by at most 0.8 eV. The larger ones among them had had about 50 to 65 starts on PET-MAD, where later ones have 112."], "first_starts_that_became_something_else_on_PET-MAD": {"cyclo[CCCH2]*": 1}, "formation_energy_eV": {"reaction": "3 CH4(g) → CH2CC* + 5 H2(g)", "rev-vdW-DF2": 3.25, "r²SCAN+rVV10": 3.68, "optB88-vdW": 3.29, "RPBE": 4.4, "range": "1.15 eV, 31% of their mean size (0.43 eV without RPBE)", "signs": "agree"}, "in_rev-vdW-DF2": {"bonded": "C to 1 Nb and 2 Si; C to 1 Nb and 1 Si; C to 2 Nb; H to 1 Nb", "bonds_to_the_slab_Å": {"C1–Si(s)": [1.89, 1.9], "C1–Nb(s)": [2.34], "C2–Si(s)": [1.89], "C2–Nb(s)": [2.3], "C3–Nb(s)": [2.51, 2.61], "H4–Nb(s)": [2.21]}, "own_bonds_Å": {"C1–C2": 1.43, "C2–C3": 1.44, "C3–H4": 1.13, "C3–H5": 1.1}, "bader_charge_e": -2.56, "bader_charges_e": {"C1": -1.51, "C2": -0.75, "C3": -0.3, "H4": -0.03, "H5": 0.04}, "work_function_eV": {"clean": 4.98, "with_it": 4.79}, "d_band_centre_of_the_bonded_atoms_when_clean_eV": 0.6, "largest_move_of_a_slab_atom_Å": 0.51, "wavenumbers_cm-1": "250 300 357 460 535 610 686 721 947 975 1086 1267 1383 2651 3007", "poses_and_their_eV_above_it_on_the_structures_mesh": [["C to 1 Nb and 2 Si; C to 1 Nb and 1 Si; C to 2 Nb; H to 1 Nb", 0.0], ["C to 2 Nb and 1 Si; C to 1 Nb and 1 Si; C to 1 Si", 0.3], ["C to 2 Nb and 1 Si; C to 2 Nb; C to 1 Si", 0.38], ["C to 2 Nb and 1 Si; C to 1 Nb; C to 1 Nb and 1 Si", 0.54]], "structure_Å": "C1 0.00 0.00 0.35; C2 1.28 -0.62 0.54; C3 2.51 0.13 0.64; H4 3.40 -0.51 0.92; H5 2.55 1.08 1.18; Nb(s) 1.31 0.32 -1.56; Si(s) -1.39 -0.86 -0.58; Si(s) -0.28 1.87 0.15; Si(s) 1.79 -2.20 -0.36; Nb(s) 4.19 -0.81 -1.12"}, "run_times": ["a search for a fragment's poses with the learned potential PET-MAD (92 atoms): 686 s on 16 vCPUs (Intel Xeon).", "relaxations with a learned potential, and not DFT (92 atoms): 13 s on one shared H100.", "rev-vdW-DF2 relaxation of a slab, 6 runs (87 to 92 atoms): 33 to 271 s each on 16 vCPUs (AMD EPYC, Intel Xeon).", "rev-vdW-DF2 single point on a slab, with a search for lower electronic states, 3 runs (87 to 92 atoms): 16 to 593 s each on 16 vCPUs (AMD EPYC).", "r²SCAN+rVV10 single point on a slab, with a search for lower electronic states, 2 runs (87 to 92 atoms): 126 to 311 s each on 16 vCPUs (AMD EPYC, Intel Xeon).", "optB88-vdW single point on a slab, with a search for lower electronic states, 2 runs (87 to 92 atoms): 36 to 60 s each on 16 vCPUs (AMD EPYC).", "RPBE single point on a slab, with a search for lower electronic states, 2 runs (87 to 92 atoms): 31 to 132 s each on 16 vCPUs (AMD EPYC, Intel Xeon).", "rev-vdW-DF2 force constants of an adsorbate by finite differences in the DFT code (92 atoms): 625 s on 16 vCPUs (Intel Xeon)."]}